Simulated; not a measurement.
{"formula": "PdSe2", "space_group": "C2/c", "property": "Bader charges", "method": {"name": "r²SCAN, with Bader's analysis of the density", "program": "our DFT code", "known_error": "In our tests on over 100 crystals, our DFT code's and VASP's mean charges of an element differed by 0.01 e in the median, and by about 0.3 e at most, in perchlorates, where our DFT code's match a calculation with all the electrons."}, "notes": ["A Bader charge is not an oxidation state: in a salt it's usually smaller, and in an alloy it also counts how the atoms share the space.", "Our own script averages the atoms' charges, and gives any maximum of the density on a bond between two like atoms of a non-metal or metalloid to those atoms."], "caution": "The crystal's structure or ground state is in some doubt; see the notes after the results.", "structure": {"cell": {"a": 10.95, "b": 4.184, "c": 6.712, "beta": 124.91}, "sites": [["Pd", "4c", 0.25, 0.25, 0], ["Se", "8f", 0.109, 0.1623, 0.556]], "relaxed_in": "r²SCAN", "starting_structure": "a calculated one from the Open Quantum Materials Database"}, "values": {"mean_charges_e": {"Pd": 0.21, "Se": -0.1}, "mean_basin_volumes_Å3": {"Pd": 18.2, "Se": 22.4}}, "ground_state": {"method": "r²SCAN", "program": "our DFT code", "energy_above_hull_meV_per_atom": 0, "magnetic_order": "none"}, "notes_on_the_results": {"notes": ["The remaining notes are on the crystal's structure and ground state.", "In r²SCAN, a gap as narrow as this crystal's is often half the real one, or less."]}, "run_times": {"this_property": ["Our DFT code, r²SCAN single point with Bader charges (6 atoms, 288 k-points): 8 s on 4 vCPUs (AMD EPYC)."]}}